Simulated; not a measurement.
{"subject": "A step of wet etching: the Ge–H bond of Ge(OH)₃–H, attacked in water by H₂O₂, as an oxidant, with 3 further water molecules", "context": "The molecule can be a dissolved product of etching. The etchant is met in peroxide baths. Clusters and etchants are crossed systematically, so this needn't be a workable etch, and one step's rate isn't a film's etch rate.", "cluster_smiles": "[OH][Ge:1]([OH])([OH])[H:2]", "etchant_smiles": "[OH:3][OH:4]", "numbered_atoms": "1 is the centre, 2 leaves it, and 3 or an atom like it attacks, and parts from 4. Protons on N, O, S and halogens are free to move, so the names are of the starting forms.", "total_charge": 0, "method": {"search": "A learned potential (OrbMol-v2), with a correction for the solvent that we fitted to DFT, searched at random for the complexes, intermediates and saddles, with protons passing directly or by way of the other molecules. It kept only paths on which the named etchant breaks the named bond, though a water may bind the centre too, and which leave the cluster's other bonds whole. So an attack by another of the molecules, on another bond or on a capping group may be faster. Most of that search ran on a quicker network that we taught to copy the potential, which then refined the lowest. All structures are closed shells, so no path by way of radicals, or of the solid's own electrons and holes, was searched.", "structures_and_vibrations": "B3LYP-D4 in PySCF, in a C-PCM continuum of water with SMD's radii (but at least 2 Å for metals), then converged the lowest candidates, followed each saddle downhill to both its ends by relaxations in short steps, and gave the vibrations, by differences of its forces. Its basis is def2-SVP on H to F, and def2-TZVP on heavier atoms without the main groups' f functions, with diffuse functions on N, chalcogens and halogens. Every structure, vibration and energy here is from DFT or beyond. ", "energies": "Final energies are single points by PySCF, in the def2-TZVPD basis with density fitting, in SMD's continuum of water at 25 °C, with SMD18's radii for Br and I and at least 2 Å for each metal. Elements past Kr have def2's scalar-relativistic core potentials, and there is no other relativity, no spin–orbit coupling and no counterpoise correction. The second continuum is C-PCM, with 1.2 times the van der Waals radii (1.32 Å for H, and at least 2.4 Å for metals) and no surface tensions. The values in a vacuum are on the same structures. There most ions with two or more negative charges don't bind their last electrons, which only the basis holds in. CCSD(T) is a composite estimate of its basis limit in a vacuum, with ωB97M-V's solvation energy added: Hartree–Fock in quadruple zeta, MP2's correlation extrapolated from triple and quadruple zeta (both by PySCF), and Psi4's DLPNO-CCSD(T) less its local MP2 in triple zeta, with its normal cut-offs, but for a tight one on pairs and looser ones on triples. The bases are jun-cc-pV(n+d)Z for H, B to F and Al to Cl, cc-pwCVnZ for the d block, and aug-cc-pwCVnZ less its highest diffuse shell for the heavier p block, with core potentials from Cu on. The d block's outer cores and the heavier p block's d shells are correlated, and other cores are frozen. On 14 small reactions of ours, the local approximation was 0.014 eV (0.6% of their mean size) from canonical CCSD(T) on average, and at most 0.04 eV (3%), and bound every complex a little too weakly.", "charges_and_bond_orders": "Charges, Wiberg's bond orders (both in intrinsic atomic orbitals) and frontier levels are ωB97M-V's in SMD. Atoms are numbered by their lines in that point's own structure, and angles are in degrees.", "free_energies": "A free energy adds to each method's energy the zero-point and thermal terms of a rigid rotor and harmonic oscillator, with Grimme's free-rotor entropy for soft modes, at 1 mol/L. Each state is the lowest arrangement that was found for it, with no symmetry number or entropy of conformers, so values are for one bond. Changes of conformer and of hydrogen bonds, the moves of protons away from an intermediate's centre or within the reactants' and products' complexes, and a metal's uptake of water are all taken to be fast.", "barriers_and_rates": "The barrier is the largest rise in free energy along the path, from the separate reactants, their complex, or any intermediate that is reached before that rise's top. B3LYP-D4, with estimated thermal terms, judges which minima off the path are so reached. But where such a minimum seemed deep enough to raise the barrier, and its way in lay within about 30 kJ/mol of that top, ωB97M-V at 25 °C settles it for all methods. Every method's barrier is along the path that is lowest by ωB97M-V, which needn't be its own lowest. Rates are Eyring's, with no tunnelling or recrossing. The continuum is that of pure water at 25 °C at every temperature, which is a rough stand-in for a hot or concentrated bath, and its own entropy is counted in the energy. Bringing molecules together costs a gas's entropy here, so a barrier from the separate reactants probably grows too fast with temperature, by roughly 15 kJ/mol in 100 K, and these rates give no reliable activation energy."}, "known_errors": "These calculations missed their check against measurements, in every method. On 31 measured rates of molecules in water, ωB97M-V's barriers are 13 kJ/mol (17%) off on average, which is over a hundredfold in rate. It orders 49 of 53 clearly different pairs of molecules' rates rightly, but its differences are about as far off as the measured ones are large. Against 19 etch rates of Si, Ge and their compounds, each taken as one site's barrier, it's 27 kJ/mol (30%) off, and orders only 16 of 21 clear pairs rightly, so it doesn't predict selectivities. Its 22 activation energies are 30 kJ/mol (51%) too low on average. No molecule tested an oxidation, fluoride's attack on Si, or any bond of Si or Ge but Si–O, and nothing tested HfO₂, ZrO₂, a low-k film or any III–V compound but AlN. For bonds of Ge, ωB97M-V rightly makes SiGe slower than Si in TMAH, but with a barrier 40 kJ/mol (46%) too high. That of Ge in H₂O₂ is 57 (83%) too high, which wrongly makes it slower than Si there, though it really etches far faster. In our oxidations by peroxides, ωB97M-V is on average 14 kJ/mol (about 12% of the barrier) above CCSD(T) at 100 highest saddles whose O–O is over 1.7 Å, by up to 49, but on average level with it at 292 shorter ones. So a barrier with a long O–O is probably too high, and its choice between two mechanisms with unlike O–O lengths is unreliable. The products' complex is the lowest oxidised form that was found, which may lie further steps beyond the last saddle. In our own tests, three new searches in place of the one, with an earlier and less thorough way of following them up, moved 102 barriers by 4 kJ/mol (6%) on average, 13 of them by over 10, and by at most 26. Converging and vibrating the structures again in a triple-zeta basis on every atom moved 21 smaller cases' barriers by 1.2 kJ/mol (1.4%) on average, and by at most 4. The forces leave out the grid's response. Adding it, on a finer grid, moved 34 structures' free energies by 0.3 kJ/mol on average (0.4% of a typical barrier), and by at most 3.", "separate_reactants": {"about": "The zero of every level is the cluster alone at 1 mol/L, and the etchant together with its waters at 1 mol/L, each in the continuum.", "cluster": {"centre": "Ge2", "centre's_charge": 1.52, "centre's_neighbours": [{"atoms": "Ge2–H6", "group": "H, which leaves", "length_ang": 1.523, "bond_order": 0.88, "charge": -0.11}, {"atoms": "Ge2–O1", "group": "OH", "length_ang": 1.789, "bond_order": 0.76, "charge": -0.88, "hydrogen_bonds_accepted": 0, "angle_from_the_leaving_atom": 116}, {"atoms": "Ge2–O3", "group": "OH", "length_ang": 1.794, "bond_order": 0.77, "charge": -0.89, "hydrogen_bonds_accepted": 0, "angle_from_the_leaving_atom": 107}, {"atoms": "Ge2–O4", "group": "OH", "length_ang": 1.79, "bond_order": 0.76, "charge": -0.89, "hydrogen_bonds_accepted": 0, "angle_from_the_leaving_atom": 115}], "highest_filled_eV": -11.353, "lowest_empty_eV": 0.874}, "etchant_with_its_waters": {"molecules": "H₂O₂ + 3 H₂O", "highest_filled_eV": -10.452}}, "mechanism": "oxidation in several steps", "lowest_path_found": [{"point": "the reactants' complex", "molecules": "GeH₄O₃ + H₂O₂ + 3 H₂O", "free_energy_at_25_C_kJ_per_mol": {"ωB97M-V": 22.2, "PBE0-D3(BJ)": 16.7, "r²SCAN-D4": 15.0, "LC-ωPBE-D3(BJ)": 24.6, "ωB97M-V in C-PCM": 18.4}, "energy_without_thermal_terms_by_ωB97M-V_kJ_per_mol": -41.6, "centre": "Ge2", "centre's_charge": 1.5, "centre's_neighbours": [{"atoms": "Ge2–H5", "group": "H, which leaves", "length_ang": 1.519, "bond_order": 0.9, "charge": -0.08}, {"atoms": "Ge2–O1", "group": "OH", "length_ang": 1.792, "bond_order": 0.76, "charge": -0.85, "hydrogen_bonds_accepted": 1, "angle_from_the_leaving_atom": 112}, {"atoms": "Ge2–O3", "group": "OH", "length_ang": 1.78, "bond_order": 0.8, "charge": -0.9, "hydrogen_bonds_accepted": 0, "angle_from_the_leaving_atom": 110}, {"atoms": "Ge2–O4", "group": "OH", "length_ang": 1.81, "bond_order": 0.71, "charge": -0.84, "hydrogen_bonds_accepted": 1, "angle_from_the_leaving_atom": 115}]}, {"point": "saddle 1", "what": "Between the two ends of its descents, Ge2–O6 forms, H17 moves from O6 to O8 and H21 moves from O8 to O10.", "unstable_mode_per_cm": "607i", "that_mode_mostly_changes": ["O10–H21", "O8–H21"], "free_energy_at_25_C_kJ_per_mol": {"ωB97M-V": 78.7, "PBE0-D3(BJ)": 71.8, "r²SCAN-D4": 55.8, "LC-ωPBE-D3(BJ)": 81.7, "ωB97M-V in C-PCM": 75.6}, "energy_without_thermal_terms_by_ωB97M-V_kJ_per_mol": 23.7, "centre": "Ge2", "centre's_charge": 1.46, "centre's_neighbours": [{"atoms": "Ge2–H5", "group": "H, which leaves", "length_ang": 1.534, "bond_order": 0.84, "charge": -0.14}, {"atoms": "Ge2–O1", "group": "OH", "length_ang": 1.837, "bond_order": 0.66, "charge": -0.85, "hydrogen_bonds_accepted": 1, "angle_from_the_leaving_atom": 119}, {"atoms": "Ge2–O3", "group": "OH", "length_ang": 1.866, "bond_order": 0.64, "charge": -0.94, "hydrogen_bonds_accepted": 0, "angle_from_the_leaving_atom": 94}, {"atoms": "Ge2–O4", "group": "OH", "length_ang": 1.814, "bond_order": 0.72, "charge": -0.9, "hydrogen_bonds_accepted": 0, "angle_from_the_leaving_atom": 128}, {"atoms": "Ge2–O6", "group": "O(O)", "length_ang": 2.072, "bond_order": 0.38, "charge": -0.5, "hydrogen_bonds_accepted": 1, "angle_from_the_leaving_atom": 81}], "other_changing_bonds": [{"atoms": "O6–H17", "length_ang": 1.46, "bond_order": 0.23}, {"atoms": "O8–H17", "length_ang": 1.054, "bond_order": 0.61}, {"atoms": "O8–H21", "length_ang": 1.169, "bond_order": 0.46}, {"atoms": "O10–H21", "length_ang": 1.257, "bond_order": 0.38}]}, {"point": "intermediate 1", "what": "an adduct", "molecules": "GeH₅O₅⁻ + H₃O⁺ + 2 H₂O", "free_energy_at_25_C_kJ_per_mol": {"ωB97M-V": 75.7, "PBE0-D3(BJ)": 68.4, "r²SCAN-D4": 54.1, "LC-ωPBE-D3(BJ)": 79.5, "ωB97M-V in C-PCM": 72.6}, "energy_without_thermal_terms_by_ωB97M-V_kJ_per_mol": 8.6, "centre": "Ge2", "centre's_charge": 1.45, "centre's_neighbours": [{"atoms": "Ge2–H5", "group": "H, which leaves", "length_ang": 1.54, "bond_order": 0.85, "charge": -0.14}, {"atoms": "Ge2–O1", "group": "OH", "length_ang": 1.836, "bond_order": 0.67, "charge": -0.85, "hydrogen_bonds_accepted": 1, "angle_from_the_leaving_atom": 120}, {"atoms": "Ge2–O3", "group": "OH", "length_ang": 1.894, "bond_order": 0.57, "charge": -0.88, "hydrogen_bonds_accepted": 1, "angle_from_the_leaving_atom": 95}, {"atoms": "Ge2–O4", "group": "OH", "length_ang": 1.845, "bond_order": 0.65, "charge": -0.82, "hydrogen_bonds_accepted": 1, "angle_from_the_leaving_atom": 129}, {"atoms": "Ge2–O7", "group": "O(O)", "length_ang": 1.982, "bond_order": 0.5, "charge": -0.58, "hydrogen_bonds_accepted": 0, "angle_from_the_leaving_atom": 84}]}, {"point": "saddle 2", "what": "Between the two ends of its descents, H5–O6 forms, Ge2–H5 breaks and O6–O7 breaks.", "unstable_mode_per_cm": "718i", "that_mode_mostly_changes": ["H5–O6"], "free_energy_at_25_C_kJ_per_mol": {"ωB97M-V": 139.9, "PBE0-D3(BJ)": 124.7, "r²SCAN-D4": 91.9, "LC-ωPBE-D3(BJ)": 164.1, "ωB97M-V in C-PCM": 134.7}, "energy_without_thermal_terms_by_ωB97M-V_kJ_per_mol": 80.0, "centre": "Ge2", "centre's_charge": 1.53, "centre's_neighbours": [{"atoms": "Ge2–H5", "group": "H, which leaves", "length_ang": 1.613, "bond_order": 0.61, "charge": -0.06}, {"atoms": "Ge2–O1", "group": "OH", "length_ang": 1.822, "bond_order": 0.68, "charge": -0.85, "hydrogen_bonds_accepted": 1, "angle_from_the_leaving_atom": 117}, {"atoms": "Ge2–O3", "group": "OH", "length_ang": 1.789, "bond_order": 0.76, "charge": -0.9, "hydrogen_bonds_accepted": 0, "angle_from_the_leaving_atom": 126}, {"atoms": "Ge2–O4", "group": "OH", "length_ang": 1.834, "bond_order": 0.67, "charge": -0.91, "hydrogen_bonds_accepted": 0, "angle_from_the_leaving_atom": 100}, {"atoms": "Ge2–O6", "group": "O(O)", "length_ang": 1.964, "bond_order": 0.5, "charge": -0.53, "hydrogen_bonds_accepted": 0, "angle_from_the_leaving_atom": 55}], "other_changing_bonds": [{"atoms": "H5–O6", "length_ang": 1.683, "bond_order": 0.22}, {"atoms": "O6–O7", "length_ang": 1.703, "bond_order": 0.65}]}, {"point": "the products' complex", "molecules": "GeH₄O₄ + 4 H₂O", "free_energy_at_25_C_kJ_per_mol": {"ωB97M-V": -356.6, "PBE0-D3(BJ)": -358.4, "r²SCAN-D4": -362.2, "LC-ωPBE-D3(BJ)": -356.2, "ωB97M-V in C-PCM": -361.3}, "energy_without_thermal_terms_by_ωB97M-V_kJ_per_mol": -422.8, "centre": "Ge2", "centre's_charge": 1.79, "centre's_neighbours": [{"atoms": "Ge2–H5", "group": "H(O), which leaves", "length_ang": 2.347, "bond_order": 0, "charge": 0.42}, {"atoms": "Ge2–O1", "group": "OH", "length_ang": 1.764, "bond_order": 0.8, "charge": -0.9, "hydrogen_bonds_accepted": 0}, {"atoms": "Ge2–O3", "group": "OH", "length_ang": 1.765, "bond_order": 0.8, "charge": -0.89, "hydrogen_bonds_accepted": 0}, {"atoms": "Ge2–O4", "group": "OH", "length_ang": 1.773, "bond_order": 0.79, "charge": -0.87, "hydrogen_bonds_accepted": 0}, {"atoms": "Ge2–O7", "group": "OH", "length_ang": 1.797, "bond_order": 0.71, "charge": -0.85, "hydrogen_bonds_accepted": 1}]}], "barrier": {"at_25_C_kJ_per_mol": {"ωB97M-V": 139.9, "PBE0-D3(BJ)": 124.7, "r²SCAN-D4": 91.9, "LC-ωPBE-D3(BJ)": 164.1, "ωB97M-V in C-PCM": 134.7}, "range_over_the_methods_kJ_per_mol": 72.2, "that_range_as_percent_of_ωB97M-V's_barrier": 52, "by_ωB97M-V_it_runs": "from the separate reactants to saddle 2", "its_parts_by_ωB97M-V_kJ_per_mol": {"energy_in_a_vacuum": 27.9, "the_continuum": 52.1, "zero_point_energy": 4.5, "thermal_enthalpy": -3.9, "minus_T_times_entropy": 59.3}, "the_same_rise_by_the_structures'_B3LYP-D4_kJ_per_mol": 120.1}, "rates": [{"celsius": 25, "barrier_by_ωB97M-V_kJ_per_mol": 139.9, "log10_of_the_rate_per_second_with_1_mol_per_L_of_etchant": {"ωB97M-V": -11.7, "PBE0-D3(BJ)": -9.1, "r²SCAN-D4": -3.3, "LC-ωPBE-D3(BJ)": -16.0, "ωB97M-V in C-PCM": -10.8}, "log10_of_the_dilute_rate_constant_from_the_separate_reactants_by_ωB97M-V_L_per_mol_s": -11.7}, {"celsius": 80, "barrier_by_ωB97M-V_kJ_per_mol": 151.0, "log10_of_the_rate_per_second_with_1_mol_per_L_of_etchant": {"ωB97M-V": -9.5, "PBE0-D3(BJ)": -7.2, "r²SCAN-D4": -2.4, "LC-ωPBE-D3(BJ)": -13.0, "ωB97M-V in C-PCM": -8.7}}], "another_path": {"mechanism": "oxidation in several steps", "points": ["the reactants' complex", {"point": "saddle 3", "what": "Between the two ends of its descents, Ge2–O7 forms, H15 moves from O7 to O8, H16 moves from O8 to O9, H18 moves from O9 to O10 and H20 moves from O10 to O1.", "unstable_mode_per_cm": "534i", "that_mode_mostly_changes": ["O9–H18", "O10–H18"], "free_energy_at_25_C_kJ_per_mol": {"ωB97M-V": 84.3, "PBE0-D3(BJ)": 76.2, "r²SCAN-D4": 60.7, "LC-ωPBE-D3(BJ)": 86.3, "ωB97M-V in C-PCM": 85.2}, "energy_without_thermal_terms_by_ωB97M-V_kJ_per_mol": 28.6, "centre": "Ge2", "centre's_charge": 1.45, "centre's_neighbours": [{"atoms": "Ge2–H5", "group": "H, which leaves", "length_ang": 1.54, "bond_order": 0.84, "charge": -0.15}, {"atoms": "Ge2–O1", "group": "OH", "length_ang": 1.853, "bond_order": 0.62, "charge": -0.82, "hydrogen_bonds_accepted": 1, "angle_from_the_leaving_atom": 117}, {"atoms": "Ge2–O3", "group": "OH", "length_ang": 1.879, "bond_order": 0.61, "charge": -0.95, "hydrogen_bonds_accepted": 0, "angle_from_the_leaving_atom": 98}, {"atoms": "Ge2–O4", "group": "OH", "length_ang": 1.812, "bond_order": 0.73, "charge": -0.9, "hydrogen_bonds_accepted": 0, "angle_from_the_leaving_atom": 129}, {"atoms": "Ge2–O7", "group": "O(O)", "length_ang": 2.018, "bond_order": 0.45, "charge": -0.53, "hydrogen_bonds_accepted": 1, "angle_from_the_leaving_atom": 83}], "other_changing_bonds": [{"atoms": "O1–H20", "length_ang": 1.479, "bond_order": 0.21}, {"atoms": "O8–H16", "length_ang": 1.574, "bond_order": 0.17}, {"atoms": "O9–H16", "length_ang": 1.02, "bond_order": 0.67}, {"atoms": "O9–H18", "length_ang": 1.24, "bond_order": 0.39}, {"atoms": "O10–H18", "length_ang": 1.176, "bond_order": 0.45}, {"atoms": "O10–H20", "length_ang": 1.041, "bond_order": 0.62}]}, {"point": "intermediate 2", "what": "an adduct", "molecules": "GeH₆O₅ + 3 H₂O", "free_energy_at_25_C_kJ_per_mol": {"ωB97M-V": 39.6, "PBE0-D3(BJ)": 42.5, "r²SCAN-D4": 31.7, "LC-ωPBE-D3(BJ)": 47.2, "ωB97M-V in C-PCM": 33.0}, "energy_without_thermal_terms_by_ωB97M-V_kJ_per_mol": -20.9, "centre": "Ge2", "centre's_charge": 1.45, "centre's_neighbours": [{"atoms": "Ge2–H5", "group": "H, which leaves", "length_ang": 1.525, "bond_order": 0.87, "charge": -0.11}, {"atoms": "Ge2–O1", "group": "OH", "length_ang": 1.809, "bond_order": 0.72, "charge": -0.86, "hydrogen_bonds_accepted": 1, "angle_from_the_leaving_atom": 120}, {"atoms": "Ge2–O3", "group": "OH₂", "length_ang": 2.168, "bond_order": 0.3, "charge": -0.72, "hydrogen_bonds_accepted": 0, "angle_from_the_leaving_atom": 84}, {"atoms": "Ge2–O4", "group": "OH", "length_ang": 1.802, "bond_order": 0.74, "charge": -0.89, "hydrogen_bonds_accepted": 0, "angle_from_the_leaving_atom": 124}, {"atoms": "Ge2–O7", "group": "O(O)", "length_ang": 1.897, "bond_order": 0.59, "charge": -0.56, "hydrogen_bonds_accepted": 0, "angle_from_the_leaving_atom": 93}]}, {"point": "saddle 4", "what": "Between the two ends of its descents, H5–O6 forms, Ge2–H5 breaks, O6–O7 breaks, H15 moves from O9 to O7 and H18 moves from O4 to O9.", "unstable_mode_per_cm": "746i", "that_mode_mostly_changes": ["H5–O6"], "free_energy_at_25_C_kJ_per_mol": {"ωB97M-V": 141.9, "PBE0-D3(BJ)": 127.6, "r²SCAN-D4": 93.7, "LC-ωPBE-D3(BJ)": 166.2, "ωB97M-V in C-PCM": 136.3}, "energy_without_thermal_terms_by_ωB97M-V_kJ_per_mol": 85.0, "centre": "Ge2", "centre's_charge": 1.53, "centre's_neighbours": [{"atoms": "Ge2–H5", "group": "H, which leaves", "length_ang": 1.618, "bond_order": 0.6, "charge": -0.06}, {"atoms": "Ge2–O1", "group": "OH", "length_ang": 1.791, "bond_order": 0.75, "charge": -0.9, "hydrogen_bonds_accepted": 0, "angle_from_the_leaving_atom": 125}, {"atoms": "Ge2–O3", "group": "OH", "length_ang": 1.849, "bond_order": 0.64, "charge": -0.87, "hydrogen_bonds_accepted": 1, "angle_from_the_leaving_atom": 99}, {"atoms": "Ge2–O4", "group": "OH", "length_ang": 1.812, "bond_order": 0.7, "charge": -0.86, "hydrogen_bonds_accepted": 1, "angle_from_the_leaving_atom": 119}, {"atoms": "Ge2–O6", "group": "O(O)", "length_ang": 1.95, "bond_order": 0.52, "charge": -0.53, "hydrogen_bonds_accepted": 0, "angle_from_the_leaving_atom": 55}], "other_changing_bonds": [{"atoms": "H5–O6", "length_ang": 1.673, "bond_order": 0.23}, {"atoms": "O6–O7", "length_ang": 1.712, "bond_order": 0.64}, {"atoms": "O7–H15", "length_ang": 1.023, "bond_order": 0.66}, {"atoms": "O9–H15", "length_ang": 1.566, "bond_order": 0.17}]}, "the products' complex"], "barrier_at_25_C_kJ_per_mol": {"ωB97M-V": 141.9, "PBE0-D3(BJ)": 127.6, "r²SCAN-D4": 93.7, "LC-ωPBE-D3(BJ)": 166.2, "ωB97M-V in C-PCM": 136.3}}, "net_reaction": {"about": "That bond's reaction with the neutral reagent, between separate molecules in the continuum with no explicit water, each at 1 mol/L but for water, which is pure. The path's own products may differ from these, as by taking up water. Against eight measured equilibria, ωB97M-V's net reactions are 28 kJ/mol (109%) too favourable for the four in which HF replaces a borate's OH, and 6 (47%) off on average for the rest.", "smiles": "OO + [OH][GeH]([OH])[OH] >> O + [OH][Ge]([OH])([OH])[OH]", "free_energy_at_25_C_kJ_per_mol": {"ωB97M-V": -372.4, "PBE0-D3(BJ)": -368.6, "r²SCAN-D4": -371.7, "LC-ωPBE-D3(BJ)": -374.5, "CCSD(T)": -384.4, "ωB97M-V in C-PCM": -370.6}, "energy_without_thermal_terms_by_ωB97M-V_kJ_per_mol": -389.8}, "other_saddles_or_held_points": {"about": "These are the structures' own B3LYP-D4 energies, with no thermal terms, above the reactants' complex. None is on the paths above.", "list": [{"between": ["the reactants' complex", "the products' complex"], "is_a_saddle": true, "energy_kJ_per_mol": 139.3, "changing_bonds_ang": ["Ge–H 1.72", "Ge–O 2.81", "H–O 1.22", "O–O 1.84"]}]}, "starts_in_the_search": 8169, "series": ["Ge–H, with OH or SiH₃ on the centre, in which what changes is the number of SiH₃ groups on the centre", "Ge–H, with OH or GeH₃ on the centre, in which what changes is the number of GeH₃ groups on the centre", "Ge(OH)₃–H with each etchant"], "structures_ang": {"the separate cluster": ["O 0.919 1.041 0.982", "Ge -0.116 0.253 -0.247", "O 0.685 -1.227 -0.869", "O -1.485 -0.182 0.819", "H 1.737 1.402 0.603", "H -0.473 1.106 -1.458", "H 0.963 -1.829 -0.159", "H -2.231 -0.564 0.329"], "the reactants' complex": ["O 0.217 1.137 -1.336", "Ge -0.333 2.149 0.037", "O -1.277 1.180 1.195", "O 1.255 2.575 0.794", "H -1.149 3.340 -0.436", "O 2.854 0.360 0.855", "O 2.078 -0.478 -0.025", "O -1.483 -2.643 -0.289", "O -1.674 -0.687 -2.184", "O -0.004 -1.250 1.464", "H 0.943 0.541 -1.029", "H -0.546 -1.847 0.877", "H 2.334 1.207 0.868", "H 0.095 -1.710 2.311", "H 1.374 -0.849 0.581", "H -0.839 0.313 1.384", "H -1.549 -1.984 -1.027", "H -1.449 -0.959 -3.086", "H -1.016 -3.403 -0.667", "H -0.994 -0.014 -1.938", "H 1.162 3.022 1.652"], "saddle 1": ["O 0.840 -1.335 -0.199", "Ge 1.705 -0.232 0.988", "O 3.110 -1.399 1.369", "O 2.774 0.950 0.123", "H 1.215 -0.165 2.440", "O 0.153 1.121 0.755", "O 0.077 1.731 -0.560", "O -2.131 0.169 1.157", "O -1.649 0.535 -2.415", "O -1.760 -1.444 -0.601", "H 1.342 -2.159 -0.303", "H 3.714 -1.508 0.618", "H 2.224 1.610 -0.333", "H -2.464 1.054 -2.501", "H -0.059 2.671 -0.348", "H -2.170 -0.238 2.039", "H -1.182 0.618 1.061", "H -1.842 -0.835 -1.386", "H -1.088 1.040 -1.783", "H -0.765 -1.516 -0.473", "H -2.042 -0.669 0.348"], "intermediate 1": ["O -1.851 0.095 -0.028", "Ge -0.807 -1.335 -0.514", "O 0.054 -0.356 -1.887", "O 0.797 -1.319 0.397", "H -1.381 -2.419 -1.445", "O -1.047 -2.157 2.255", "O -1.558 -2.469 0.928", "O 1.974 1.441 -1.808", "O 1.748 1.022 0.699", "O -0.521 2.118 1.169", "H -2.527 -0.196 0.605", "H -0.464 -0.398 -2.705", "H 0.617 -1.674 1.289", "H -1.604 -1.412 2.545", "H 2.779 1.080 -2.210", "H 1.964 1.275 -0.275", "H 1.260 0.749 -1.950", "H 0.895 1.548 0.930", "H 1.414 0.043 0.617", "H -1.069 1.424 0.709", "H -0.671 2.940 0.676"], "saddle 2": ["O -0.115 0.414 -1.991", "Ge -0.925 -1.116 -1.422", "O 0.160 -2.082 -0.377", "O -0.686 -2.198 -2.883", "H -2.536 -1.100 -1.348", "O -1.977 -0.199 -0.040", "O -1.446 0.715 1.295", "O 0.321 2.135 -0.009", "O 2.250 1.015 1.646", "O 0.413 -0.891 2.152", "H 0.189 3.063 -0.255", "H 0.221 -1.723 0.535", "H -1.317 -1.978 -3.586", "H 3.012 0.723 1.123", "H 1.671 1.498 1.011", "H -0.837 1.379 0.834", "H 0.236 1.597 -0.843", "H -0.807 0.060 1.731", "H 0.540 0.233 -2.685", "H 0.444 -1.277 3.040", "H 1.187 -0.269 2.072"], "the products' complex": ["O -1.414 -1.912 0.829", "Ge -1.311 -0.318 1.577", "O 0.260 0.088 2.269", "O -2.394 -0.234 2.979", "H -1.747 1.770 0.597", "O -0.505 0.492 -2.092", "O -1.808 0.846 0.302", "O 2.201 -0.344 0.423", "O 0.470 -1.941 -1.105", "O 1.934 1.588 -1.462", "H -0.742 -2.001 0.094", "H 1.003 -0.054 1.624", "H -3.327 -0.354 2.736", "H -1.051 0.718 -2.861", "H -1.061 0.667 -1.295", "H 2.212 0.414 -0.220", "H 3.120 -0.483 0.696", "H 0.124 -1.186 -1.629", "H 1.194 -1.534 -0.580", "H 1.041 1.295 -1.766", "H 1.802 2.484 -1.116"], "saddle 3": ["O -0.222 0.486 -1.398", "Ge -0.054 -1.354 -1.533", "O -0.337 -1.369 -3.391", "O 1.654 -1.889 -1.819", "H -1.282 -2.192 -1.131", "O 1.658 -1.061 0.859", "O 0.306 -1.400 0.451", "O -1.283 -0.468 2.352", "O -0.600 2.022 2.209", "O 0.992 1.719 0.423", "H -0.278 0.886 -2.281", "H -1.287 -1.377 -3.581", "H 2.135 -1.805 -0.976", "H 1.661 -0.082 0.838", "H -0.718 -0.852 1.614", "H -0.960 1.072 2.308", "H -2.199 -0.661 2.102", "H 0.216 1.937 1.280", "H -1.348 2.578 1.932", "H 0.500 1.284 -0.385", "H 1.445 2.526 0.127"], "intermediate 2": ["O -0.949 0.136 -0.304", "Ge -0.120 -1.459 -0.508", "O 0.783 -0.606 -2.285", "O 1.588 -1.404 0.061", "H -0.669 -2.488 -1.491", "O -0.401 -1.788 2.247", "O -0.850 -2.363 0.991", "O 2.263 1.558 -1.904", "O -2.347 0.156 2.129", "O 0.667 2.286 0.159", "H -1.528 0.134 0.492", "H 0.133 -0.381 -2.970", "H 1.605 -1.618 1.009", "H -1.079 -1.086 2.400", "H 3.143 1.327 -1.571", "H 1.772 1.923 -1.122", "H 1.360 0.210 -2.162", "H -3.270 -0.133 2.209", "H -2.291 0.981 2.635", "H 0.044 1.530 0.002", "H 0.147 3.085 -0.017"], "saddle 4": ["O 0.763 -0.611 -1.429", "Ge 1.218 0.241 0.078", "O 2.746 -0.765 0.348", "O 0.218 -0.332 1.476", "H 1.867 1.722 0.147", "O 0.234 1.907 -0.168", "O -1.433 2.120 -0.493", "O 1.721 -2.664 2.095", "O -2.264 0.640 1.454", "O -1.474 0.616 -2.673", "H -0.014 -0.201 -1.865", "H 3.410 -0.264 0.847", "H 0.541 -1.198 1.806", "H -2.270 0.083 -2.827", "H -1.840 1.550 0.253", "H 1.457 -3.474 1.632", "H 2.255 -2.158 1.440", "H -1.401 0.153 1.547", "H -2.914 -0.026 1.180", "H -1.304 1.078 -3.510", "H -1.517 1.582 -1.337"]}, "run_times": ["search by a learned potential (OrbMol-v2) plus a model of solvation, 2 runs (13 to 21 atoms): 121 to 1,084 s each on 16 vCPUs (AMD EPYC, Intel Xeon).", "convergence of saddles, with the descents to their ends, by B3LYP-D4 in C-PCM water, in PySCF, 5 runs (21 atoms): 336 to 593 s each on 8 vCPUs (AMD EPYC).", "relaxation of the lowest candidates by B3LYP-D4 in C-PCM water, in PySCF, 4 runs (21 atoms): 196 to 308 s each on 8 vCPUs (AMD EPYC).", "vibrations by B3LYP-D4 in C-PCM water, in PySCF, 8 runs (21 atoms): 353 to 552 s each on 16 vCPUs (AMD EPYC, Intel Xeon).", "def2-TZVPD single points in PySCF, in four functionals in SMD water, and in ωB97M-V also in C-PCM and a vacuum, 14 runs (3 to 21 atoms): 18 to 725 s each on 4 vCPUs (AMD EPYC, Intel Xeon).", "search by a learned potential (OrbMol-v2) plus a model of solvation, 4 runs (3 to 9 atoms): 10 to 198 s each on 4 vCPUs (AMD EPYC, Intel Xeon).", "relaxation of the lowest candidates by B3LYP-D4 in C-PCM water, in PySCF, 5 runs (3 to 13 atoms): 17 to 130 s each on 4 vCPUs (AMD EPYC, Intel Xeon).", "vibrations by B3LYP-D4 in C-PCM water, in PySCF, 5 runs (3 to 13 atoms): 7 to 184 s each on 4 vCPUs (AMD EPYC, Intel Xeon)."]}